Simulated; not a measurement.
{"formula": "BaCaSe2", "space_group": "R-3m", "property": "refractive index and optical absorption", "method": {"name": "r²SCAN+rVV10 by independent particles, moved to HSE06's gap, without excitons, local fields, phonons or spin–orbit coupling", "program": "dft", "known_error": "In our tests on 54 crystals with direct gaps over 1.2 eV, it missed the refractive index measured below the gap by 3% on average, while Abbe numbers were about a quarter too high, and absorption near the edge was often only half the measured."}, "notes": ["The onsets share the error of HSE06's gap. In our tests on 150 semiconductors to which it gave 1 to 4 eV, HSE06 missed the measured gap by 0.3 eV on average, and was up to about 1 eV too narrow in ionic ones.", "Coordinates of k are in the reciprocal axes of the conventional cell.", "The remaining notes are on the crystal's structure and ground state.", "The gap in r²SCAN+rVV10 is typically 20 to 30% too narrow, by our tests."], "caution": "Some of these results are doubtful; see the notes after them.", "values": {"refractive_index_at_long_wavelengths": 2.23, "electronic_permittivity": 4.99, "refractive_index_at_589_nm": 2.36, "refractive_index_at_589_nm_by_polarisation": {"across c": 2.35, "along c": 2.37}, "birefringence_at_long_wavelengths": 0.015, "birefringence_at_589_nm": 0.024, "abbe_number": 13, "onset_of_direct_absorption_at_1_per_μm_eV": 3.31, "onset_above_band_gap_eV": 0.61, "onset_of_direct_absorption_at_10_per_μm_eV": 3.48, "direct_absorption_at_589_nm_per_μm": 0, "efficiency_of_an_ideal_solar_cell_0.5_μm_thick_by_direct_absorption_percent": 1.7}, "structure": {"cell": {"a": 4.416, "c": 21.794}, "sites": [["Ba", "3a", 0, 0, 0], ["Ca", "3b", 0, 0, 0.5], ["Se", "6c", 0, 0, 0.241]], "relaxed_in": "r²SCAN+rVV10", "starting_structure": "a calculated one from the Alexandria database"}, "ground_state": {"method": "r²SCAN+rVV10", "program": "dft", "energy_above_hull_meV_per_atom": 40, "magnetic_order": "none"}, "notes_on_the_results": {"notes": ["Every transition is moved up by 0.55 eV, which makes the least direct gap 3.31 eV, as in HSE06. The band gap in HSE06 is 2.70 eV, and without phonons nothing is absorbed between the two.", "The transition across r²SCAN+rVV10's least direct gap, at the zone-boundary point k = (0, 0.5, 1), is allowed: its Kane energy 2|p|²/m is 1.82 eV, as a mean over polarisations (0.86 across c and 3.7 along c). Another strong transition lies only 0.13 eV higher, and isn't counted.", "The polarisations' onsets lie close together: their spread, from where one reaches 1 per μm to where all do, is 0.01 eV.", "Up to 10 eV, the mean ε₂, smoothed, has a peak of 8.4 at 6.7 eV.", "Sunlight (AM1.5G) offers 4.0 mA/cm² above the band gap of 2.70 eV, of which a film 500 nm thick on a mirror, with no reflection at its front, absorbs 0.8 by direct transitions. With only the radiative loss of a perfect absorber with that gap, a film's efficiency would be 1.7%. With so indirect a gap a real film also absorbs with a phonon's help, as silicon does, and could be far more efficient.", "Spin–orbit coupling, which is left out, narrows the least direct gap by 0.10 eV, and may move the onsets by as much."]}, "run_times": {"this_property": ["HSE06 single point (4 atoms, 108 k-points): 12 s on 16 vCPUs (AMD EPYC).", "r²SCAN+rVV10 single point with independent-particle optics, 2 runs (4 atoms, 196 k-points): 9 s (1 k-point for the optics, 20 empty bands) and 3.0 min (33 empty bands) on 4 vCPUs (AMD EPYC).", "Together these used 16 vCPU-minutes."]}}